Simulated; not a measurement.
{"formula": "Ba2V4Te3O18", "space_group": "C2/c", "property": "the band gap in LAK, TASK, mTASK or HLE17, semilocal stand-ins for a hybrid", "method": {"name": "a meta-GGA made for gaps, starting from the crystal as relaxed in r²SCAN", "program": "VASP 6.6.1", "settings": {"functional": "mTASK"}, "run_in": "mTASK", "in_general": "Each meta-GGA is self-consistent on the ground state's structure and magnetic order, without spin–orbit coupling. Against measured gaps, our mean signed errors for s–p semiconductors and for insulators over 4.5 eV were: TASK +0.1 and −0.5 eV, mTASK +0.4 and +0.5, LAK −0.2 and −2.4, HLE17 −0.3 and −1.7, and r²SCAN −0.6 and −2.5. All were low for oxides with empty d shells, and TASK averaged −0.7 in oxides and fluorides. VASP gives the levels, and our own scripts find the band edges. Any check in GPAW calls Libxc through a wrapper of our own for LAK and HLE17, and makes some of its PAW files afresh."}, "values": {"band_gap_in_mTASK_in_eV": 3.65, "excess_of_the_least_direct_gap_over_the_band_gap_in_mTASK_in_eV": 0.05}, "structure": {"cell": {"a": 19.897, "b": 5.672, "c": 14.824, "beta": 99.09}, "sites": [["Ba", "8f", 0.1648, 0.0761, 0.2937], ["V", "8f", 0.0169, 0.1014, 0.101], ["V", "8f", 0.2264, 0.0269, 0.0881], ["Te", "4e", 0, 0.635, 0.25], ["Te", "8f", 0.1102, 0.3965, 0.9681], ["O", "8f", 0.0264, 0.1814, 0.9822], ["O", "8f", 0.0442, 0.1438, 0.6848], ["O", "8f", 0.054, 0.2205, 0.3764], ["O", "8f", 0.0793, 0.278, 0.1483], ["O", "8f", 0.0909, 0.3157, 0.843], ["O", "8f", 0.167, 0.1209, 0.9872], ["O", "8f", 0.1962, 0.1863, 0.6443], ["O", "8f", 0.1942, 0.4258, 0.4359], ["O", "8f", 0.2371, 0.252, 0.1593]], "relaxed_in": "r²SCAN", "starting_structure": "a measured one from the Crystallography Open Database"}, "notes_on_the_results": {"notes": ["Band gap in mTASK, by VASP, on the structure that r²SCAN gave: 3.65 eV, indirect, from the zone-boundary point k = (1, 0, 0) to Γ. The least direct gap is 3.70 eV, at the zone-boundary point k = (0.5, 0.5, 0). Here k is in the reciprocal axes of the conventional cell.", "Band gap in r²SCAN itself, by our DFT code in the ground state: 3.20 eV, indirect, from the zone-boundary point k = (0.5, 0.5, 0) to a point near k = (0, 0.14, 0)."]}, "run_times": {"this_calculation": ["VASP, mTASK ground state and band-edge search (54 atoms, 15 k-points): 1.8 h on 16 vCPUs (AMD EPYC)."]}}